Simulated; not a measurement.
{"formula": "LiAcPt2Ge2", "space_group": "P-3m1", "property": "electric field gradients and quadrupole couplings", "method": {"name": "r²SCAN", "program": "dft", "known_error": "These runs use's own PAW data, which differ from the ground state's."}, "notes": ["The gradients are for atoms at rest. Vzz is the tensor's principal value of largest size. A coupling is the size of eQVzz/h, for the isotope's tabulated quadrupole moment Q (Stone, IAEA, INDC(NDS)-0833, 2021).", "Spin–orbit coupling is left out, which can move the gradients at and beside Pt. In our tests it moved some heavy elements' by next to nothing, and Bi's in Bi₂Se₃ by over half.", "We haven't compared a gradient at Ac and Pt with measurement, so the known error doesn't cover it."], "caution": "Some of these results are doubtful; see the notes after them.", "structure": {"cell": {"a": 4.364, "c": 7.187}, "sites": [["Li", "1a", 0, 0, 0], ["Ac", "1b", 0, 0, 0.5], ["Pt", "2d", "1/3", "2/3", 0.1877], ["Ge", "2d", "1/3", "2/3", 0.8228]], "relaxed_in": "r²SCAN", "starting_structure": "a calculated one from the Alexandria database"}, "values": {"sites": {"Li": {"Vzz_1e21_V_per_m2": 0.05, "asymmetry": 0.0, "isotope": "7Li", "quadrupole_coupling_size_MHz": 0.045, "highest_NQR_line_MHz": 0.022}, "Ac": {"Vzz_1e21_V_per_m2": -17.2, "asymmetry": 0.0}, "Pt": {"Vzz_1e21_V_per_m2": 12.1, "asymmetry": 0.0, "Vzz_axis": "along c (towards a neighbouring Ge)"}, "Ge": {"Vzz_1e21_V_per_m2": 5.52, "asymmetry": 0.0, "isotope": "73Ge", "quadrupole_coupling_size_MHz": 26.2, "highest_NQR_line_MHz": 4.36}}}, "ground_state": {"method": "r²SCAN", "program": "dft", "energy_above_hull_meV_per_atom": 9, "magnetic_order": "none"}, "notes_on_the_results": {"notes": ["By Löwdin's projections in the DFT code, Pt's d orbitals hold 9.00 electrons, and dxy + dx²−y² − (dxz + dyz)/2 − dz² is +0.01, with z along the axis of Vzz. These counts move charge from anions to cations, so they compare only between sites with like neighbours, and to about 0.03 electron. A positive imbalance makes Vzz more positive, but uneven p orbitals, which aren't counted, often outweigh it.", "The gradient at Pt is what is left of large parts that cancel.", "At Li, Ac and Ge, a coarser mesh of k-points may change the gradient by up to a quarter, or by 0.04 × 10²¹ V/m² where it is small."]}, "run_times": {"this_property": ["r²SCAN single point with electric field gradients (6 atoms, 3,600 k-points): 57 s on 4 vCPUs (Intel Xeon).", "r²SCAN single point with electric field gradients on a coarser k-mesh as a check (6 atoms, 1,944 k-points): 24 s on 4 vCPUs (Intel Xeon).", "r²SCAN single point (6 atoms, 847 k-points): 20 s on 4 vCPUs (Intel Xeon).", "Together these used 6.7 vCPU-minutes."]}}